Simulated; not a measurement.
{"formula": "YPd2Zn10", "space_group": "Fmmm", "property": "Bader charges", "method": {"name": "r²SCAN, with Bader's analysis of the density", "program": "our DFT code", "known_error": "In our tests on over 100 crystals, our DFT code's and VASP's mean charges of an element differed by 0.01 e in the median, and by about 0.3 e at most, in perchlorates, where our DFT code's match a calculation with all the electrons."}, "notes": ["Sites are numbered by element in the order of the structure's list, and are given only where an element's atoms differ by 0.05 e or more.", "A Bader charge is not an oxidation state: in a salt it's usually smaller, and in an alloy it also counts how the atoms share the space.", "Our own script averages the atoms' charges, and gives any maximum of the density on a bond between two like atoms of a non-metal or metalloid to those atoms.", "Electrons between the atoms, as in an electride, count as an atom's unless the density has a maximum there."], "structure": {"cell": {"a": 5.308, "b": 12.292, "c": 12.38}, "sites": [["Y", "4a", 0, 0, 0], ["Pd", "8d", 0.25, 0, 0.25], ["Zn", "8e", 0.25, 0.25, 0], ["Zn", "16m", 0, 0.1088, 0.3923], ["Zn", "16m", 0, 0.1734, 0.1781]], "relaxed_in": "r²SCAN", "starting_structure": "a calculated one from the Alexandria database"}, "values": {"mean_charges_e": {"Y": 1.7, "Pd": -0.72, "Zn": -0.03}, "charges_of_unlike_sites_e": {"Zn1": -0.21, "Zn2": -0.01, "Zn3": 0.05}, "mean_basin_volumes_Å3": {"Y": 16.0, "Pd": 17.9, "Zn": 15.0}}, "ground_state": {"method": "r²SCAN", "program": "our DFT code", "energy_above_hull_meV_per_atom": 68, "magnetic_order": "none"}, "run_times": {"this_property": ["Our DFT code, r²SCAN single point with Bader charges (13 atoms, 500 k-points): 16 s on 16 vCPUs (AMD EPYC)."]}}